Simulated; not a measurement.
{"material": "VIr₃ on ZnO(0001)", "family": "contacts to zinc oxide and gallium oxide", "design": {"semiconductor": "ZnO", "face": "(0001)", "contact": "VIr3"}, "name": "VIr₃ on ZnO(0001)", "semiconductor": "ZnO", "semiconductor_face": "(0001)", "contact": "VIr3", "contact_structure": "relaxed from COD 1538096", "contact_space_group": "Pm-3m", "spin": "none, so any magnetic order is left out", "terminating_element": null, "segregated_element": null, "method": "Periodic cells of alternating semiconductor and contact, each with two interfaces and its own orientation of the contact, which takes the strain. The learned potential PET-MAD chose each cell's endings and arrangement. Our DFT code then relaxed all but the semiconductor's middle in r²SCAN (PAW, 480 eV). A barrier joins r²SCAN's Fermi level to the bulk's HSE06 band edges through the electrostatic potential in that middle, with spin–orbit coupling in the valence edge. It is the named face's, and the interface energy is the mean of that face's and the opposite one's. The interface energy is against the bulk semiconductor and the strained contact, whose strain energy is the learned potential's, at the chemical potentials given, which are in the middle of any range that is left free, and against the pure element for any added atoms. That with no reservoir has each cell at the potentials that favour it least, of those that the two crystals allow. A relaxation has settled once its forces are under 0.12 eV/Å and the next step promises under 0.03 eV, or once they are under 0.35 eV/Å and two steps have gained under 0.03 eV.", "check_against_measurements": {"summary": "This method failed its comparison with measurements on such contacts. Against published electron barriers of 28 contacts on ZnO and β-Ga₂O₃, it was 0.57 eV off (root mean square), and 0.28 eV too low on average. The difference between two contacts was 0.75 eV off, which is worse than the 0.25 eV of predicting none, as it makes barriers vary with the metal far more than measured ones do. Compounds and interface energies are unchecked. That comparison came before the search was made to favour stoichiometric faces, and a rerun of most of its cases was still worse than predicting none. The calculated gaps of ZnO and β-Ga₂O₃ are only 2.50 and 4.19 eV, against a measured 3.35 (as quoted in Allen's thesis, University of Canterbury, 2008) and 4.88 (as quoted by Mock et al., Physical Review B 96, 245205, 2017), so hole barriers are probably too low. So these values are this method's, and aren't known to be a real contact's.", "properties": {}}, "notes": ["on this polar face the barrier is rough, as the potential's slope in the semiconductor's middle is followed in a straight line to the face", "every interface is clean and at 0 K; the search lets the outer 3 to 4 Å of each crystal mix, which for a reactive metal can take up most or all of the contact, as that may be only 11 Å thick", "the search is short and can miss the lowest arrangement, and the barriers have no image lowering or band bending", "the k-mesh is shifted to leave out the zone's centre, so states at a band's very edge aren't sampled; a negative barrier means that the Fermi level lies in the band, and its size is rough", "VASP supplied the band edges' small steps from the k-mesh to the true extrema, and the spin–orbit shift", "in choosing the cells, any more or less O than a stoichiometric face has was priced at whichever end of the semiconductor's range of chemical potentials favours it least", "the search could add or remove outer atoms, so the element that meets the contact needn't be the one that usually ends this face"], "caution": "Some of these results are doubtful; see the notes after them.", "electron_barrier_eV": -0.75, "hole_barrier_eV": 3.25, "hse06_band_gap_eV": 2.5, "interface_energy_J_per_m2": 1.69, "interface_energy_with_no_reservoir_J_per_m2": 2.94, "values_are": "means over the cells", "cells_without_a_result": 0, "barrier_standard_error_eV": 0.39, "barrier_standard_error_is": "from these cells' scatter", "chemical_potentials_against_the_elements_eV": {"Zn": -1.64, "O": -1.64, "V": -1.07, "Ir": -0.36}, "cells": [{"contact_face": "(111)", "contact_strains_percent": [4.1, 4.1], "area_angstrom2": 27.3, "formula": "Ir16O27V9Zn26", "electron_barrier_eV": -0.36, "hole_barrier_eV": 2.86, "interface_energy_J_per_m2": 1.25, "rough_electron_barrier_at_the_opposite_face_eV": -0.34, "k_mesh": [6, 6, 1], "largest_force_eV_per_angstrom": 0.051, "relaxation_settled": true, "thickest_mixed_layer_angstrom": 0.4, "contact_atoms": 25, "contact_atoms_over_3.6_angstrom_from_the_semiconductors": 13, "structure_from_the_learned_potential": {"lattice_angstrom": [[0.0, 5.61, 0.0], [-4.858, -2.805, 0.0], [-2.418, -2.153, 36.657]], "species": ["V", "Ir", "Ir", "Ir", "Ir", "V", "V", "V", "O", "O", "O", "Zn", "Zn", "Zn", "O", "O", "O", "Zn", "Zn", "Zn", "O", "O", "O", "Zn", "Zn", "Zn", "O", "O", "O", "Zn", "Zn", "Zn", "O", "O", "O", "Zn", "Zn", "Zn", "O", "O", "O", "Zn", "Zn", "Zn", "O", "O", "O", "Zn", "Zn", "Zn", "O", "O", "O", "Zn", "Zn", "Zn", "O", "O", "O", "V", "Zn", "Zn", "Ir", "Ir", "Ir", "V", "V", "Ir", "Ir", "Ir", "V", "Ir", "Ir", "Ir", "V", "Ir", "Ir", "Ir"], "cartesian_positions_angstrom": [[-3.057, -0.293, -14.992], [-0.52, 1.17, -14.805], [-2.995, 2.552, -14.773], [-0.511, 3.882, -14.754], [-1.821, -0.132, -12.932], [-1.561, 2.35, -12.702], [-4.007, 1.175, -12.605], [-3.964, -1.991, -12.581], [-4.733, -0.383, -11.632], [-2.292, 3.811, -11.576], [-4.479, 2.317, -11.044], [-1.591, -0.512, -10.217], [-2.965, 1.723, -9.999], [-0.552, 1.75, -9.966], [-1.608, 4.653, -8.289], [-4.828, -0.931, -8.158], [-3.258, 1.876, -8.089], [-3.203, -0.026, -7.509], [-0.026, 5.594, -7.493], [-1.617, 2.839, -7.493], [-3.232, -0.006, -5.558], [-0.008, 0.001, -5.546], [-1.615, 2.81, -5.55], [0.004, 1.87, -4.892], [-1.62, 4.674, -4.881], [-3.239, 1.866, -4.899], [0.0, 1.87, -2.929], [-1.619, 4.675, -2.929], [-3.239, 1.87, -2.929], [-3.239, 0.0, -2.296], [0.0, 0.0, -2.296], [-1.619, 2.805, -2.296], [-3.239, 0.0, -0.316], [0.0, 0.0, -0.316], [-1.619, 2.805, -0.316], [0.0, 1.87, 0.316], [-1.619, 4.675, 0.316], [-3.239, 1.87, 0.316], [0.0, 1.87, 2.296], [-1.619, 4.675, 2.296], [-3.239, 1.87, 2.296], [-3.239, 0.0, 2.929], [0.0, 0.0, 2.929], [-1.619, 2.805, 2.929], [-3.25, 0.005, 4.919], [0.003, 0.003, 4.931], [-1.62, 2.8, 4.928], [0.001, 1.873, 5.518], [-1.629, 4.677, 5.491], [-3.239, 1.865, 5.517], [-1.642, -0.928, 7.486], [-3.239, 1.858, 7.541], [-4.85, -0.924, 7.539], [-0.011, 5.605, 8.038], [-1.622, 2.812, 8.067], [-3.239, 0.0, 8.138], [-0.195, 5.532, 10.028], [-1.604, 2.986, 10.069], [-3.102, -0.08, 10.195], [-1.563, 4.651, 10.736], [-4.706, -1.126, 11.103], [-2.97, 1.815, 11.182], [-1.34, 4.553, 13.042], [-3.783, 3.184, 13.178], [-1.312, 1.722, 13.199], [-3.858, 0.303, 13.362], [-0.48, 0.386, 15.248], [-0.538, 3.192, 15.332], [-2.957, 1.792, 15.318], [-2.932, -1.026, 15.319], [-2.252, 3.108, 17.518], [-2.15, 0.39, 17.484], [-4.57, -1.024, 17.51], [-4.573, 1.783, 17.496], [-3.708, 0.4, 19.636], [-3.783, 3.166, 19.685], [-1.368, 4.568, 19.632], [-1.352, 1.791, 19.664]]}, "structure_relaxed_in_r2scan": {"lattice_angstrom": [[0.0, 5.61, 0.0], [-4.858, -2.805, 0.0], [-2.327, -2.205, 36.644]], "species": ["V", "Ir", "Ir", "Ir", "Ir", "V", "V", "V", "O", "O", "O", "Zn", "Zn", "Zn", "O", "O", "O", "Zn", "Zn", "Zn", "O", "O", "O", "Zn", "Zn", "Zn", "O", "O", "O", "Zn", "Zn", "Zn", "O", "O", "O", "Zn", "Zn", "Zn", "O", "O", "O", "Zn", "Zn", "Zn", "O", "O", "O", "Zn", "Zn", "Zn", "O", "O", "O", "Zn", "Zn", "Zn", "O", "O", "O", "V", "Zn", "Zn", "Ir", "Ir", "Ir", "V", "V", "Ir", "Ir", "Ir", "V", "Ir", "Ir", "Ir", "V", "Ir", "Ir", "Ir"], "cartesian_positions_angstrom": [[-3.155, -0.229, -14.942], [-0.603, 1.195, -14.811], [-3.072, 2.598, -14.798], [-0.592, 3.903, -14.783], [-1.817, -0.113, -12.935], [-1.594, 2.341, -12.726], [-4.098, 1.241, -12.616], [-3.978, -1.996, -12.568], [-4.747, -0.334, -11.626], [-2.327, 3.834, -11.555], [-4.48, 2.35, -10.955], [-1.541, -0.541, -10.219], [-2.906, 1.693, -10.038], [-0.463, 1.71, -9.984], [-1.582, 4.634, -8.271], [-4.798, -0.948, -8.15], [-3.235, 1.859, -8.094], [-3.17, -0.03, -7.518], [0.002, 5.574, -7.499], [-1.596, 2.807, -7.507], [-3.22, -0.014, -5.554], [0.002, -0.006, -5.542], [-1.604, 2.803, -5.551], [0.015, 1.866, -4.9], [-1.61, 4.667, -4.888], [-3.228, 1.861, -4.906], [0.0, 1.87, -2.929], [-1.619, 4.675, -2.929], [-3.239, 1.87, -2.929], [-3.239, 0.0, -2.296], [0.0, 0.0, -2.296], [-1.619, 2.805, -2.296], [-3.239, 0.0, -0.316], [0.0, 0.0, -0.316], [-1.619, 2.805, -0.316], [0.0, 1.87, 0.316], [-1.619, 4.675, 0.316], [-3.239, 1.87, 0.316], [0.0, 1.87, 2.296], [-1.619, 4.675, 2.296], [-3.239, 1.87, 2.296], [-3.239, 0.0, 2.929], [0.0, 0.0, 2.929], [-1.619, 2.805, 2.929], [-3.252, 0.007, 4.909], [-0.0, 0.006, 4.923], [-1.625, 2.8, 4.922], [-0.0, 1.876, 5.531], [-1.633, 4.681, 5.498], [-3.244, 1.866, 5.531], [-1.652, -0.919, 7.48], [-3.248, 1.859, 7.538], [-4.855, -0.921, 7.539], [-0.018, 5.608, 8.068], [-1.629, 2.82, 8.08], [-3.246, 0.004, 8.176], [-0.19, 5.537, 10.048], [-1.645, 3.003, 10.06], [-3.124, -0.062, 10.211], [-1.576, 4.658, 10.755], [-4.692, -1.161, 11.146], [-2.954, 1.842, 11.167], [-1.34, 4.531, 13.016], [-3.784, 3.142, 13.211], [-1.315, 1.716, 13.218], [-3.85, 0.348, 13.366], [-0.492, 0.399, 15.24], [-0.514, 3.172, 15.343], [-2.94, 1.761, 15.337], [-2.921, -1.033, 15.323], [-2.277, 3.105, 17.533], [-2.15, 0.386, 17.492], [-4.557, -1.056, 17.501], [-4.551, 1.78, 17.5], [-3.726, 0.361, 19.67], [-3.759, 3.162, 19.67], [-1.364, 4.581, 19.633], [-1.342, 1.782, 19.646]]}}, {"contact_face": "(100)", "contact_strains_percent": [4.1, 0.2], "area_angstrom2": 45.4, "formula": "Ir25O45V13Zn45", "electron_barrier_eV": -1.14, "hole_barrier_eV": 3.64, "interface_energy_J_per_m2": 2.13, "rough_electron_barrier_at_the_opposite_face_eV": 0.5, "k_mesh": [6, 4, 1], "largest_force_eV_per_angstrom": 0.112, "relaxation_settled": true, "thickest_mixed_layer_angstrom": 2.5, "contact_atoms": 38, "contact_atoms_over_3.6_angstrom_from_the_semiconductors": 16, "structure_from_the_learned_potential": {"lattice_angstrom": [[0.0, 5.61, 0.0], [-8.097, -2.805, 0.0], [2.034, 2.574, 35.255]], "species": ["Ir", "Ir", "Ir", "Ir", "Ir", "Ir", "V", "Zn", "Zn", "V", "Ir", "V", "O", "O", "O", "O", "Zn", "V", "Zn", "Zn", "O", "O", "O", "O", "O", "O", "Zn", "Zn", "Zn", "Zn", "Zn", "O", "O", "O", "O", "O", "Zn", "Zn", "Zn", "Zn", "Zn", "O", "O", "O", "O", "O", "Zn", "Zn", "Zn", "Zn", "Zn", "O", "O", "O", "O", "O", "Zn", "Zn", "Zn", "Zn", "Zn", "O", "O", "O", "O", "O", "Zn", "Zn", "Zn", "Zn", "Zn", "O", "O", "O", "O", "O", "Zn", "Zn", "Zn", "Zn", "Zn", "Zn", "Zn", "Zn", "Zn", "O", "O", "O", "O", "O", "Zn", "Zn", "Zn", "O", "O", "O", "O", "O", "Zn", "Zn", "Zn", "V", "V", "V", "Ir", "Ir", "Ir", "Ir", "Ir", "Ir", "V", "V", "V", "Ir", "Ir", "Ir", "Ir", "Ir", "Ir", "Ir", "Ir", "Ir", "V", "V", "V", "Ir", "Ir", "Ir"], "cartesian_positions_angstrom": [[-1.656, 4.623, -14.355], [-7.099, 1.788, -14.298], [-1.623, 1.784, -14.223], [-7.112, -1.024, -14.231], [-4.347, 1.778, -14.115], [-4.351, -1.007, -14.11], [-5.801, 3.149, -12.64], [-5.81, 0.401, -12.538], [-2.796, 3.309, -12.514], [-2.888, 0.584, -12.378], [-0.426, -0.019, -12.212], [-0.242, 2.192, -11.719], [-5.535, 2.991, -10.929], [-6.688, -0.002, -10.841], [-3.72, 0.633, -10.738], [-3.183, 3.742, -10.506], [-7.018, 1.899, -10.174], [-2.742, 2.119, -10.11], [-1.433, 4.774, -10.072], [-5.014, -0.857, -10.081], [-1.032, 2.411, -10.031], [-3.226, 1.855, -8.308], [-6.524, 1.856, -8.276], [-1.626, 4.701, -8.158], [-4.867, -0.927, -8.169], [-8.071, -0.953, -7.714], [-4.931, 2.791, -7.591], [-6.483, 0.024, -7.49], [-1.553, 2.842, -7.459], [-3.252, -0.019, -7.517], [-8.082, 2.801, -7.444], [-6.428, 0.022, -5.5], [-3.244, 0.012, -5.573], [-4.856, 2.802, -5.63], [0.003, -0.04, -5.472], [-1.673, 2.825, -5.497], [0.006, 1.88, -4.959], [-4.848, -0.955, -4.906], [-6.456, 1.874, -4.886], [-1.635, 4.685, -4.883], [-3.267, 1.869, -4.897], [0.0, 1.87, -2.929], [-4.858, -0.935, -2.929], [-6.478, 1.87, -2.929], [-1.619, 4.675, -2.929], [-3.239, 1.87, -2.929], [-6.478, 0.0, -2.296], [-3.239, 0.0, -2.296], [-4.858, 2.805, -2.296], [0.0, 0.0, -2.296], [-1.619, 2.805, -2.296], [-6.478, 0.0, -0.316], [-3.239, 0.0, -0.316], [-4.858, 2.805, -0.316], [0.0, 0.0, -0.316], [-1.619, 2.805, -0.316], [0.0, 1.87, 0.316], [-4.858, -0.935, 0.316], [-6.478, 1.87, 0.316], [-1.619, 4.675, 0.316], [-3.239, 1.87, 0.316], [0.0, 1.87, 2.296], [-4.858, -0.935, 2.296], [-6.478, 1.87, 2.296], [-1.619, 4.675, 2.296], [-3.239, 1.87, 2.296], [-6.478, 0.0, 2.929], [-3.239, 0.0, 2.929], [-4.858, 2.805, 2.929], [0.0, 0.0, 2.929], [-1.619, 2.805, 2.929], [-6.454, 0.009, 4.964], [-3.241, 0.033, 4.907], [-4.849, 2.79, 4.948], [0.005, -0.01, 4.971], [-1.649, 2.788, 4.906], [-0.019, 1.899, 5.441], [-4.809, -0.95, 5.49], [-6.456, 1.881, 5.525], [-1.668, 4.65, 5.458], [-3.236, 1.861, 5.593], [-6.397, -0.108, 7.869], [-0.177, 0.054, 7.785], [-4.757, 2.846, 8.202], [-1.625, 2.853, 8.22], [-3.206, 1.865, 7.6], [-6.466, 1.886, 7.668], [-1.734, 4.626, 7.435], [-4.753, -0.964, 7.494], [-8.119, -0.856, 7.465], [-3.211, 0.01, 8.3], [-6.799, 1.744, 9.782], [-7.817, -1.192, 10.455], [-6.288, -0.087, 9.985], [-3.147, 0.095, 10.213], [-1.376, 2.798, 10.197], [-8.369, 2.766, 9.78], [-5.038, 2.824, 10.257], [-3.762, -1.28, 11.381], [-3.678, 1.557, 11.354], [-1.314, 0.022, 11.612], [-6.005, 2.865, 11.947], [-6.249, 0.194, 11.897], [-1.201, 2.982, 11.974], [-7.74, 1.566, 13.35], [-7.738, -1.317, 13.236], [-4.995, 1.529, 13.623], [-5.012, -1.231, 13.586], [-2.347, 4.364, 13.607], [-2.343, 1.551, 13.57], [-6.381, 3.0, 15.416], [-3.679, 0.101, 15.509], [-0.997, 2.92, 15.381], [-6.443, 0.111, 15.376], [-3.647, 2.972, 15.449], [-0.952, 0.181, 15.37], [-5.041, -1.26, 17.296], [-2.32, 1.544, 17.292], [-7.742, 1.564, 17.272], [-7.74, -1.261, 17.305], [-5.036, 1.541, 17.257], [-2.323, 4.361, 17.295], [-6.409, 2.923, 19.116], [-3.692, 0.186, 19.212], [-0.956, 2.96, 19.191], [-6.389, 0.202, 19.145], [-3.666, 2.913, 19.195], [-1.016, 0.108, 19.21]]}, "structure_relaxed_in_r2scan": {"lattice_angstrom": [[0.0, 5.61, 0.0], [-8.097, -2.805, 0.0], [2.013, 2.627, 35.276]], "species": ["Ir", "Ir", "Ir", "Ir", "Ir", "Ir", "V", "Zn", "Zn", "V", "Ir", "V", "O", "O", "O", "O", "Zn", "V", "Zn", "Zn", "O", "O", "O", "O", "O", "O", "Zn", "Zn", "Zn", "Zn", "Zn", "O", "O", "O", "O", "O", "Zn", "Zn", "Zn", "Zn", "Zn", "O", "O", "O", "O", "O", "Zn", "Zn", "Zn", "Zn", "Zn", "O", "O", "O", "O", "O", "Zn", "Zn", "Zn", "Zn", "Zn", "O", "O", "O", "O", "O", "Zn", "Zn", "Zn", "Zn", "Zn", "O", "O", "O", "O", "O", "Zn", "Zn", "Zn", "Zn", "Zn", "Zn", "Zn", "Zn", "Zn", "O", "O", "O", "O", "O", "Zn", "Zn", "Zn", "O", "O", "O", "O", "O", "Zn", "Zn", "Zn", "V", "V", "V", "Ir", "Ir", "Ir", "Ir", "Ir", "Ir", "V", "V", "V", "Ir", "Ir", "Ir", "Ir", "Ir", "Ir", "Ir", "Ir", "Ir", "V", "V", "V", "Ir", "Ir", "Ir"], "cartesian_positions_angstrom": [[-1.652, 4.579, -14.322], [-7.073, 1.758, -14.308], [-1.613, 1.739, -14.213], [-7.092, -1.074, -14.252], [-4.338, 1.729, -14.142], [-4.351, -1.076, -14.158], [-5.789, 3.113, -12.612], [-5.811, 0.352, -12.574], [-2.835, 3.248, -12.529], [-2.931, 0.547, -12.368], [-0.399, -0.01, -12.218], [-0.207, 2.098, -11.684], [-5.471, 2.954, -10.909], [-6.674, -0.041, -10.846], [-3.72, 0.61, -10.692], [-3.148, 3.733, -10.505], [-7.003, 1.893, -10.222], [-2.777, 2.112, -10.093], [-1.409, 4.786, -10.084], [-5.007, -0.873, -10.07], [-1.059, 2.321, -10.047], [-3.227, 1.86, -8.276], [-6.526, 1.858, -8.287], [-1.624, 4.706, -8.162], [-4.872, -0.931, -8.149], [-8.079, -0.946, -7.675], [-4.936, 2.788, -7.593], [-6.488, 0.034, -7.497], [-1.565, 2.849, -7.452], [-3.253, -0.014, -7.518], [-8.079, 2.8, -7.456], [-6.428, 0.021, -5.495], [-3.242, 0.01, -5.566], [-4.86, 2.799, -5.626], [0.006, -0.044, -5.473], [-1.673, 2.824, -5.488], [0.007, 1.877, -4.974], [-4.847, -0.956, -4.912], [-6.457, 1.871, -4.887], [-1.631, 4.688, -4.885], [-3.268, 1.867, -4.9], [0.0, 1.87, -2.929], [-4.858, -0.935, -2.929], [-6.478, 1.87, -2.929], [-1.619, 4.675, -2.929], [-3.239, 1.87, -2.929], [-6.478, 0.0, -2.296], [-3.239, 0.0, -2.296], [-4.858, 2.805, -2.296], [0.0, 0.0, -2.296], [-1.619, 2.805, -2.296], [-6.478, 0.0, -0.316], [-3.239, 0.0, -0.316], [-4.858, 2.805, -0.316], [0.0, 0.0, -0.316], [-1.619, 2.805, -0.316], [0.0, 1.87, 0.316], [-4.858, -0.935, 0.316], [-6.478, 1.87, 0.316], [-1.619, 4.675, 0.316], [-3.239, 1.87, 0.316], [0.0, 1.87, 2.296], [-4.858, -0.935, 2.296], [-6.478, 1.87, 2.296], [-1.619, 4.675, 2.296], [-3.239, 1.87, 2.296], [-6.478, 0.0, 2.929], [-3.239, 0.0, 2.929], [-4.858, 2.805, 2.929], [0.0, 0.0, 2.929], [-1.619, 2.805, 2.929], [-6.454, 0.008, 4.951], [-3.247, 0.032, 4.898], [-4.847, 2.789, 4.939], [0.004, -0.01, 4.964], [-1.65, 2.784, 4.896], [-0.017, 1.903, 5.458], [-4.812, -0.95, 5.507], [-6.454, 1.879, 5.541], [-1.67, 4.648, 5.461], [-3.235, 1.86, 5.606], [-6.391, -0.123, 7.913], [-0.186, 0.056, 7.795], [-4.743, 2.843, 8.228], [-1.623, 2.861, 8.258], [-3.196, 1.864, 7.608], [-6.46, 1.878, 7.666], [-1.738, 4.62, 7.431], [-4.752, -0.968, 7.508], [-8.115, -0.848, 7.477], [-3.203, 0.009, 8.314], [-6.795, 1.748, 9.76], [-7.856, -1.191, 10.497], [-6.297, -0.078, 10.062], [-3.149, 0.085, 10.223], [-1.378, 2.829, 10.226], [-8.362, 2.768, 9.778], [-5.06, 2.835, 10.267], [-3.788, -1.262, 11.427], [-3.677, 1.537, 11.385], [-1.353, 0.018, 11.622], [-6.017, 2.837, 11.944], [-6.274, 0.24, 11.93], [-1.233, 2.972, 12.012], [-7.767, 1.56, 13.406], [-7.766, -1.348, 13.22], [-5.026, 1.575, 13.632], [-5.04, -1.21, 13.627], [-2.36, 4.358, 13.629], [-2.371, 1.563, 13.611], [-6.407, 3.019, 15.437], [-3.693, 0.097, 15.552], [-1.025, 2.94, 15.422], [-6.397, 0.143, 15.436], [-3.658, 2.983, 15.489], [-0.951, 0.211, 15.383], [-5.058, -1.244, 17.314], [-2.328, 1.561, 17.312], [-7.756, 1.581, 17.292], [-7.75, -1.232, 17.311], [-5.052, 1.561, 17.289], [-2.333, 4.386, 17.304], [-6.42, 2.953, 19.173], [-3.713, 0.204, 19.263], [-0.952, 2.974, 19.238], [-6.412, 0.22, 19.166], [-3.689, 2.924, 19.215], [-1.002, 0.12, 19.222]]}}], "notes_on_the_results": {"notes": ["at electron barriers under 0.37 eV the Fermi level is inside r²SCAN's own conduction band, whose electrons may hold the barrier up", "in 1 of its 2 cells the two crystals have mixed, so the interface isn't abrupt: the barrier there is that of the mixed layer found, and not of the contact's own crystal and face, and the interface energy includes the heat of that reaction, as far as this thin cell and short search let it go", "the search could add or remove atoms at the chemical potentials given, as if from a reservoir, and the interface energy includes what that gained; had the two crystals been their only source, with pure elements left over, the same cells would give 2.94 J/m², or less if those elements reacted in turn"]}, "run_times": ["structure search with the learned potential PET-MAD, 2 runs (78 to 128 atoms): 383 to 519 s each on 16 vCPUs (AMD EPYC, Intel Xeon).", "r²SCAN relaxation in our DFT code, 2 runs (78 to 128 atoms): 139 to 437 s each on 16 vCPUs (AMD EPYC).", "r²SCAN single point in our DFT code (78 atoms): 228 s on 16 vCPUs (AMD EPYC).", "r²SCAN single point in our DFT code (128 atoms): 424 s on 16 vCPUs (Intel Xeon)."]}